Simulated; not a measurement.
{"formula": "Ag3Zn5", "space_group": "Cmmm", "property": "relaxed structure and formation energy", "method": {"name": "r²SCAN", "program": "dft", "known_error": "On alloys and other crystals with few anions or none in our tests, it missed measured formation enthalpies by 0.05 eV per atom and volumes by 1.5% on average. Its competing phases and elements may have used any of our builds. Put on one zero, their energies agreed within 0.13 meV per atom in nine of ten, but about one magnetic run in fifty ended in another state."}, "notes": ["DFT took every step of the relaxation. No distortion of lower symmetry was looked for, except any that an order of spins or orbitals brings, so the crystal may be unstable against one.", "The hull is built from a list of measured and predicted phases of these elements, in the same method. Most of those were relaxed by a learned potential and then loosely by DFT, which in a few left the potential's cell as it was.", "In our tests the cohesive energies of 22 transition metals missed by 0.4 eV per atom on average, and a compound carries its elements' errors in proportion.", "The states at the Fermi level are averaged over about 0.1 eV.", "A label such as Ag1 counts that element's sites, in the structure's order.", "The formation energy is relative to fcc Ag and hcp Zn.", "Our list of phases has no other structure of this formula, so none was compared."], "caution": "Some of these results are doubtful; see the notes after them.", "values": {"formation_energy_eV_per_atom": -0.014, "energy_above_hull_meV_per_atom": 35, "cohesive_energy_eV_per_atom": 2.01, "band_gap_eV": 0.0, "states_at_fermi_level_per_eV_per_atom": 0.22, "unenhanced_sommerfeld_coefficient_mJ_per_K2_per_mol_of_atoms": 0.53, "density_g_per_cm3": 8.89, "volume_Å3_per_atom": 15.19, "magnetic_order": "none", "dimensions_of_bonding": 3, "is_polar": false, "nearest_neighbours_Å": {"Ag–Zn": 2.72, "Zn–Zn": 2.76}, "neighbours": {"Ag1": "8 Zn (4 at 2.74 and 4 at 2.76 Å) and 4 Ag at 2.88 Å [cuboctahedron]", "Ag2": "10 Zn at 2.72 to 2.80 Å and 2 Ag at 2.88 Å [cuboctahedron]", "Zn1": "8 Zn (4 at 2.76 and 4 at 2.78 Å) and 4 Ag at 2.77 Å [cuboctahedron]", "Zn2": "6 Ag at 2.76 Å and 6 Zn (2 at 2.76 and 4 at 2.82 Å) [cuboctahedron]", "Zn3": "6 Ag (2 at 2.72, 2 at 2.74 and 2 at 2.80 Å) and 6 Zn (2 at 2.78 and 4 at 2.82 Å) [cuboctahedron]"}, "lowest_mixture_of_other_formulas": [{"formula": "AgZn2", "space_group": "Fd-3m", "share_of_atoms": 0.675, "formation_energy_eV_per_atom": -0.048, "structure_is_by_analogy": true}, {"formula": "Ag6Zn7", "space_group": "R-3m", "share_of_atoms": 0.325, "formation_energy_eV_per_atom": -0.052, "structure_is_from": "Alexandria"}], "energy_above_that_mixture_meV_per_atom": 35}, "structure": {"cell": {"a": 7.614, "b": 7.983, "c": 3.998}, "sites": [["Ag", "2a", 0, 0, 0], ["Ag", "4j", 0, 0.2604, 0.5], ["Zn", "2b", 0.5, 0, 0], ["Zn", "4e", 0.25, 0.25, 0], ["Zn", "4h", 0.2457, 0, 0.5]], "relaxed_in": "r²SCAN", "before_relaxation": {"source": "a calculated one from the Alexandria database", "space_group": "Cmmm", "cell": {"a": 8.036, "b": 8.387, "c": 3.772}, "sites": [["Ag", "2a", 0, 0, 0], ["Ag", "4j", 0, 0.2611, 0.5], ["Zn", "2b", 0.5, 0, 0], ["Zn", "4e", 0.25, 0.25, 0], ["Zn", "4h", 0.2483, 0, 0.5]]}}, "notes_on_the_results": {"notes": ["Started from a learned potential's guess instead, DFT relaxes the crystal into another form, which isn't clearly lower.", "No lower state came from starting with parallel spins."]}, "run_times": {"relaxation_and_ground_state": ["The learned potential PET-MAD, first guess at the structure, which DFT may not use (8 atoms): 12 s on 4 vCPUs (AMD EPYC).", "r²SCAN single point, 10 runs (8 atoms): from 7 s (250 k-points, light settings) to 18 s (800 k-points) on 4 vCPUs, summing to 2.0 min.", "r²SCAN relaxation, 5 runs (8 atoms): from 6 s (300 k-points, 2 steps) to 16 s (800 k-points, 7 steps) on 16 vCPUs (AMD EPYC), summing to 65 s.", "r²SCAN relaxation (8 atoms, 128 k-points, 4 steps): 10 s on 4 vCPUs (Intel Xeon).", "r²SCAN single point with band energies (8 atoms, 350 k-points, bands at 283 k-points): 8 s on 16 vCPUs (AMD EPYC).", "Together these used 29 vCPU-minutes."]}}